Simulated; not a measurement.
{"formula": "NaMg2(SeO3)2(OH)", "space_group": "Pnma", "property": "electronic permittivity and Born charges", "method": {"name": "HSE06 perturbation theory, with the ions held, on the structure from r²SCAN", "program": "dft", "known_error": "In our tests of HSE06 on 19 crystals without moments, the electronic permittivity was typically 2% from the measured one, and at worst 35% too low, but no tested crystal was molecular or hydrogen-bonded."}, "notes": ["The indices and the reflectance, at normal incidence, hold well below the gap and above the vibrations, and the polarisability is by Clausius and Mossotti's relation. A single permittivity is a mean over directions, and the single index and the reflectance follow from the mean electronic permittivity. The principal indices are listed lowest first, and the birefringence is their spread.", "Tensors have x along a and y in the plane of a and b, and a Born tensor is that of the atom at its site's listed position, with a row for each direction of the field. An element's sites are numbered in the structure's order.", "The structure's stability wasn't tested in HSE06.", "The remaining notes are on the crystal's structure and ground state.", "The gap in r²SCAN is typically 20 to 30% too narrow, by our tests."], "values": {"electronic_permittivity": 2.7, "refractive_index": 1.64, "principal_refractive_indices": [1.62, 1.639, 1.674], "birefringence": 0.054, "reflectance_below_the_gap": 0.059, "electronic_polarisability_Å3_per_formula_unit": 14.3, "electronic_permittivity_tensor": [[2.69, 0, 0], [0, 2.8, 0], [0, 0, 2.62]], "born_charges_e": [{"site": "Na", "mean": 1.11, "tensor": [[1.12, 0, 0.05], [0, 1.1, 0], [0.1, 0, 1.11]]}, {"site": "Mg1", "mean": 2.18, "tensor": [[2.08, -0.29, 0.13], [-0.1, 2.04, 0.3], [0.11, -0.37, 2.41]]}, {"site": "Mg2", "mean": 2.15, "tensor": [[2.39, 0, 0.15], [0, 2.0, 0], [0.04, 0, 2.05]]}, {"site": "H", "mean": 0.41, "tensor": [[0.31, 0, -0.04], [0, 0.5, 0], [-0.03, 0, 0.41]]}, {"site": "Se1", "mean": 2.33, "tensor": [[2.73, 0, -0.47], [0, 2.5, 0], [-0.19, 0, 1.74]]}, {"site": "Se2", "mean": 2.51, "tensor": [[1.81, 0, -0.46], [0, 3.17, 0], [-0.42, 0, 2.54]]}, {"site": "O1", "mean": -1.46, "tensor": [[-1.78, 0, -0.4], [0, -1.09, 0], [-0.83, 0, -1.53]]}, {"site": "O2", "mean": -1.43, "tensor": [[-1.36, 0, 0.09], [0, -1.42, 0], [0.07, 0, -1.53]]}, {"site": "O3", "mean": -1.58, "tensor": [[-1.71, 0, 0.94], [0, -1.2, 0], [0.36, 0, -1.83]]}, {"site": "O4", "mean": -1.67, "tensor": [[-1.09, 0.12, -0.1], [-0.12, -2.16, 0.86], [0.26, 0.47, -1.77]]}, {"site": "O5", "mean": -1.43, "tensor": [[-1.71, -0.32, -0.19], [-0.66, -1.65, -0.21], [0.04, 0.1, -0.92]]}]}, "structure": {"cell": {"a": 13.232, "b": 6.049, "c": 8.265}, "sites": [["Na", "4c", 0.2502, 0.25, 0.3737], ["Mg", "4a", 0, 0, 0], ["Mg", "4c", 0.1131, 0.25, 0.7162], ["H", "4c", 0.1599, 0.25, 0.0328], ["Se", "4c", 0.3287, 0.25, 0.7269], ["Se", "4c", 0.4724, 0.25, 0.1199], ["O", "4c", 0.0871, 0.25, 0.47], ["O", "4c", 0.1001, 0.25, 0.9665], ["O", "4c", 0.3927, 0.25, 0.5446], ["O", "8d", 0.0182, 0.5303, 0.7494], ["O", "8d", 0.244, 0.0422, 0.697]], "relaxed_in": "r²SCAN", "starting_structure": "a calculated one from the Materials Project"}, "ground_state": {"method": "r²SCAN", "program": "dft", "energy_above_hull_meV_per_atom": 0, "magnetic_order": "none"}, "run_times": {"this_property": ["HSE06 single point (52 atoms, 4 k-points): 22 s on 16 vCPUs (AMD EPYC).", "HSE06 DFPT permittivity and Born charges with their ground state (52 atoms, 4 k-points, further k-points of its own for the field's response): 4.6 min on 16 vCPUs (Intel Xeon).", "Together these used 79 vCPU-minutes."]}}